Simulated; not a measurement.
{"series": "Capture at the levels of B_Si–P_Si in α-quartz SiO₂", "what_changes": "the charge", "about": "These values are gathered from the members' own records, and the series may have further members that aren't given here. A pair of members is compared in the methods that have both. The methods disagree on it if two put it in opposite orders, each by more than any stated margin, and it's otherwise too close to tell if one is within that margin. Signs are counted likewise. A percentage is null where the mean size is within the margin. Agreement between methods doesn't show that they're right.", "quantities": [{"quantity": "the level above the valence band, in eV", "methods_and_checks": ["DFT, in supercells of 120 to 224 sites, with the screened hybrid HSE06, r²SCAN with 1/ε∞ of exact exchange (DD-r²SCAN), the middle-range hybrid HISS and plain r²SCAN. Each has its own band edges and its own curves, along the line between the two charges' minima. A small v is a vacancy. HSE06's levels passed their lab check, missing 55 measured ones, mostly in Si, Ge and GaN, by 0.13 eV on average (10% of the gap), while HISS's and r²SCAN's failed it. HSE06's differences within a host missed by 0.14 eV, nearly their own mean size, its only three in oxides were about 0.4 eV too shallow, and no gate oxide or silicon nitride was checked."], "members": [{"member": "(+1/0)", "note": "Its own record has further notes.", "HSE06": 0.79, "HISS": 1.28, "r²SCAN": 0.2}, {"member": "(0/-1)", "note": "-1 is never the stable charge. Its own record has further notes.", "HSE06": 7.5, "DD-r²SCAN": 9.37, "HISS": 8.41, "r²SCAN": 6.47}], "agreement": {"margin": 0.03, "all methods": {"on_each_member's_sign": {"agree": 2, "disagree": 0}, "on_each_pair's_order": {"disagree": 0}}, "HISS against HSE06": {"on_each_member's_sign": {"agree": 2, "disagree": 0}, "on_each_pair's_order": {"disagree": 0}, "mean_difference": 0.7, "mean_absolute_difference_as_percent_of_the_mean_size": 16.9, "mean_absolute_difference_in_changes_between_members_as_percent_of_their_mean_size": 6.3}, "r²SCAN against HSE06": {"on_each_member's_sign": {"agree": 2, "disagree": 0}, "on_each_pair's_order": {"disagree": 0}, "mean_difference": -0.81, "mean_absolute_difference_as_percent_of_the_mean_size": 19.5, "mean_absolute_difference_in_changes_between_members_as_percent_of_their_mean_size": 6.6}}}, {"quantity": "the mean of the two charges' relaxation energies, in eV", "methods_and_checks": ["DFT, in supercells of 120 to 224 sites, with the screened hybrid HSE06, r²SCAN with 1/ε∞ of exact exchange (DD-r²SCAN), the middle-range hybrid HISS and plain r²SCAN. Each has its own band edges and its own curves, along the line between the two charges' minima. A small v is a vacancy. These missed their lab check: 20 in HSE06, mostly in GaN, were too large by 0.17 eV on average (53% of their mean), as an offset and not a factor, though changes within a host were good to 28%."], "members": [{"member": "(+1/0)", "note": "Its own record has further notes. r²SCAN's rests on an extended curve.", "HSE06": 1.26, "HISS": 1.66, "r²SCAN": 0.8}, {"member": "(0/-1)", "note": "-1 is never the stable charge. Its own record has further notes. HSE06's, DD-r²SCAN's, HISS's and r²SCAN's rest on an extended curve."}]}, {"quantity": "the classical barrier to capturing a hole, in eV, where the level is in the gap and the curves give one under 2.5", "methods_and_checks": ["DFT, in supercells of 120 to 224 sites, with the screened hybrid HSE06, r²SCAN with 1/ε∞ of exact exchange (DD-r²SCAN), the middle-range hybrid HISS and plain r²SCAN. Each has its own band edges and its own curves, along the line between the two charges' minima. A small v is a vacancy. These missed their lab check: half of 16 in HSE06 were 0.12 to 2.3 eV where the measured activation energy is under 0.09, so a high one doesn't show that the real capture is slow."], "members": [{"member": "(+1/0)", "note": "Its own record has further notes. r²SCAN's rests on an extended curve.", "HSE06": 0.02, "HISS": 0.0}, {"member": "(0/-1)", "note": "-1 is never the stable charge. Its own record has further notes. HSE06's is over 2.5."}]}]}